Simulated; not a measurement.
{"title": "H(g) + H* → H₂(g), at a surface Ga atom on H-covered GaN(0001)", "sort": "abstraction by a radical", "process": "epitaxy on GaN from the vapour, or its doping, pretreatment or contamination", "equation": "H(g) + H* → H₂(g)", "surface": "H-covered GaN(0001): the face that ends in Ga. Three top atoms in four bear H. The site is a surface Ga atom. In the equation, * marks a group on the surface.", "molecules": ["atomic hydrogen"], "series": [{"series": "abstraction by a radical, as the reaction changes (crystal: GaN; face: (0001); cover of the other sites: H; at a surface Ga atom, with one top atom in four uncovered)", "what_changes": "the reaction", "here": "H(g) + H* → H₂(g)"}, {"series": "abstraction by a radical, as the crystal changes (reaction: H(g) + H* → H₂(g); face: (0001); cover of the other sites: H)", "what_changes": "the crystal", "here": "GaN, at a surface Ga atom, with one top atom in four uncovered"}, {"series": "abstraction by a radical, as the face changes (reaction: H(g) + H* → H₂(g); crystal: GaN; cover of the other sites: H)", "what_changes": "the face", "here": "(0001), at a surface Ga atom, with one top atom in four uncovered"}], "method": {"slab": "The slab has 8 atomic layers, and was built at the bulk's r²SCAN+rVV10 lattice constants. Its lowest two layers are held, as is the underside's ending of H on three dangling bonds in four and BF₃ on the fourth. The top's reconstruction and cover were chosen, and weren't tested against others. For this record DFT relaxed all but the 45 held atoms of the slab's 126 (Ga₄₈B₃N₄₈H₁₈F₉), in a periodic cell of 11.01 by 11.01 Å at 120° (1.05 nm²) that is 27.5 Å high.", "dft": "Plane-wave PAW DFT in our DFT code, with a cutoff of 570 eV (around which the plane waves fade out), a 2×2 mesh of k-points shifted from Γ by 0.5 and 0.5 of a step, Gaussian smearing of 0.02 eV and a dipole correction. Each gas is one molecule in a box, at the same cutoff. Structures were converged on r²SCAN+rVV10's own forces, to 0.03 eV/Å unless a doubt says otherwise, by our optimiser, in which a learned potential only chooses the next point. Each energy is then a single point with a search for lower electronic states, magnetic ones included. The values in HSE06-D3(BJ), rev-vdW-DF2, RPBE and ωB97M-V are such single points on r²SCAN+rVV10's structures, and not those methods' own minima or saddles. RPBE has no dispersion term, so can put a state that dispersion binds, as it does a large adsorbed molecule, far too high.", "search": "Paths were searched with the potential PET-MAD (PET-MAD-S 1.6, learned from r²SCAN without spin), with D3(BJ) added. From 1 choice of reacting atoms it relaxed 80 poses with the bonds half made, tried to climb from 8 of them to saddles, and drove the bonds from 10 other starts, and found 10 paths, repeats included. One of the lowest paths was then tried in DFT. A lower path, or another reaction altogether, may exist. Any barrier between the gas and the path's start wasn't searched for in DFT.", "zero_point_terms": "They are harmonic, from the vibrations of 6 atoms at and around the reacting bonds, with all the others held. Each is for r²SCAN+rVV10's own states, and needn't suit a method whose value is between others.", "warnings": "The optimiser's points go through the program's interface for dynamics, which can warn of a trajectory's energy whenever the search jumps to an unrelated structure. A real change of electronic state at a given structure shows against its single point, and is then listed as a doubt."}, "known_errors": ["This sort of step missed our check against measurements. Against 3 measured activation energies for an H atom to take hydrogen from silicon or diamond, with zero-point terms added and the lowest of our mechanisms for each, r²SCAN+rVV10 was off by 0.15 eV on average (131% of their mean size), and too low in each. Most of that error is diamond's, as silicon has almost no barrier.", "In 94 random steps of this kind, a second search with two to four times the tries found a path more than 0.1 eV lower, or one with no barrier, in 6, where barriers averaged 1.0 eV. Six slower ones hadn't ended, and neither search can find a mechanism that wasn't among its routes.", "On our structures, mostly of non-metals, VASP's single points repeated 133 of r²SCAN+rVV10's barriers to 0.008 eV on average (1% of their mean size), and 159 reaction energies to 0.012 eV (1%). A finer k-mesh moved such values by under 0.01 eV on average (under 1%), and by 0.17 eV at most.", "Energies are electronic ones, extrapolated to no smearing, with no zero-point, thermal or entropy terms and no spin–orbit coupling. They hold for this slab and coverage, and the slab's size wasn't varied for this case."], "reacting_bonds": {"site_and_mechanism": "the radical bonds to the H atom", "bonds_to_form": ["H127–H125"], "bonds_to_break": ["Ga6–H125"]}, "outcome": "No barrier was found along this path. DFT followed it downhill to the reacted state. It starts 0.04 eV below the reactants apart, with the gas's nearest atom 2.4 Å from one of the surface's. The path's largest rise is from the path's end to the products apart.", "values": [{"quantity": "barrier from the path's start to its end", "definition": "No saddle was found, in r²SCAN+rVV10. The other methods didn't test that.", "eV": {"r²SCAN+rVV10": 0.0}}, {"quantity": "largest rise", "definition": "Each method's own largest rise from one state to a later one, between the reactants and the products, among the states that it calculated. In r²SCAN+rVV10 it's from the path's end to the products apart.", "eV": {"r²SCAN+rVV10": 0.24, "HSE06-D3(BJ)": 0.25, "rev-vdW-DF2": 0.17, "RPBE": 0.0, "ωB97M-V": 0.26}, "agreement": "The slab's 4 methods with dispersion span 0.09 eV, or 38% of r²SCAN+rVV10's value.", "zero_point_term_to_add_eV": {"r²SCAN+rVV10": -0.09}}, {"quantity": "reaction energy", "definition": "The energy of the products apart less that of the reactants apart. It's negative where the step releases energy. The surface after was relaxed from this path's end, and may not be in its lowest form.", "eV": {"r²SCAN+rVV10": -1.1, "HSE06-D3(BJ)": -0.95, "rev-vdW-DF2": -1.27, "RPBE": -1.25, "ωB97M-V": -0.97}, "agreement": "The slab's 4 methods with dispersion agree on the sign, and span 0.32 eV, or 29% of r²SCAN+rVV10's value. RPBE, without dispersion, has the same sign as r²SCAN+rVV10.", "zero_point_term_to_add_eV": {"r²SCAN+rVV10": 0.07}}, {"quantity": "reaction energy before anything leaves", "definition": "The energy of the path's end less that of the reactants apart.", "eV": {"r²SCAN+rVV10": -1.34, "HSE06-D3(BJ)": -1.21, "rev-vdW-DF2": -1.43, "RPBE": -1.21, "ωB97M-V": -1.23}, "agreement": "The slab's 4 methods with dispersion agree on the sign, and span 0.22 eV, or 16% of r²SCAN+rVV10's value. RPBE, without dispersion, has the same sign as r²SCAN+rVV10.", "zero_point_term_to_add_eV": {"r²SCAN+rVV10": 0.16}}, {"quantity": "desorption energy of what leaves", "definition": "The energy of the products apart less that of the path's end. It includes the surface's relaxation afterwards, and no barrier to it was searched for.", "eV": {"r²SCAN+rVV10": 0.24, "HSE06-D3(BJ)": 0.25, "rev-vdW-DF2": 0.17, "RPBE": -0.04, "ωB97M-V": 0.26}, "agreement": "The slab's 4 methods with dispersion agree on the sign, and span 0.09 eV, or 38% of r²SCAN+rVV10's value. RPBE, without dispersion, has the opposite sign to r²SCAN+rVV10.", "zero_point_term_to_add_eV": {"r²SCAN+rVV10": -0.09}}], "states": {"about": "All of these are r²SCAN+rVV10's, unless a key names another method. An atom's number is its place in the cell, and a bonded neighbour is any atom within about 1.3 times the sum of the covalent radii, which at a saddle can be a mere contact. Energies count from the surface before the step, with any arriving gas far away. Stiff vibrations are the harmonic ones above 1300 cm⁻¹, of the atoms around the reacting bonds alone. Atoms' moments are Hirshfeld's. A slab's gap and edges are those of the whole thin slab at its k-points, surface states and underside included, so they aren't the material's own. Those points omit Γ, so they can overstate even the slab's gap, and serve only to compare states. Where a molecule has no bound empty level, its LUMO is a state of its box. The dipole is the whole cell's, and is positive where its positive end is on top.", "in_order": [{"state": "the surface before the step", "is": "a minimum", "lengths_Å": {"Ga6–H125": 1.55}, "stiff_vibrations_per_cm": [1991], "bonded_neighbours_Å": {"Ga6": "H125 1.55, N17 1.96, N16 1.98, N20 1.99", "H125": "Ga6 1.55"}, "bader_charges_e": {"Ga6": 1.49, "H125": -0.37}, "gap_eV": {"r²SCAN+rVV10": 3.24, "HSE06-D3(BJ)": 4.14}, "band_edges_from_the_vacuum_eV": {"r²SCAN+rVV10": {"highest_filled": -7.14, "lowest_empty": -3.9}, "HSE06-D3(BJ)": {"highest_filled": -7.67, "lowest_empty": -3.53}}, "dipole_e_Å": 0.63}, {"state": "the arriving gas", "is": "an atom of H", "bonded_neighbours_Å": {"H127": "none"}, "bader_charges_e": {"H127": 0.0}, "moments_muB": {"molecule": 1.0, "H127": 1.0}}, {"state": "the path's start", "is": "no minimum, but the point from which DFT's free relaxation began, as the potential's search placed it", "energy_eV": -0.04, "lengths_Å": {"H127–H125": 2.37, "Ga6–H125": 1.55}}, {"state": "the path's end", "is": "a minimum", "energy_eV": -1.34, "lengths_Å": {"H127–H125": 0.76, "Ga6–H125": 3.39}, "stiff_vibrations_per_cm": [4186], "bonded_neighbours_Å": {"Ga6": "N17 1.97, N16 2.00, N20 2.00", "H125": "H127 0.76", "H127": "H125 0.76"}, "bader_charges_e": {"Ga6": 1.11, "H125": 0.0, "H127": 0.02}, "moments_muB": {"cell": 1.0, "Ga6": 0.56}, "gap_eV": {"r²SCAN+rVV10": 1.33, "HSE06-D3(BJ)": 1.86}, "dipole_e_Å": 0.76}, {"state": "the surface after the step", "is": "a minimum", "bonded_neighbours_Å": {"Ga6": "N17 1.97, N16 2.00, N20 2.00"}, "bader_charges_e": {"Ga6": 1.12}, "moments_muB": {"cell": 1.0, "Ga6": 0.57}, "gap_eV": {"r²SCAN+rVV10": 1.25, "HSE06-D3(BJ)": 1.78}, "band_edges_from_the_vacuum_eV": {"r²SCAN+rVV10": {"highest_filled": -5.27, "lowest_empty": -4.02}, "HSE06-D3(BJ)": {"highest_filled": -5.46, "lowest_empty": -3.68}}, "dipole_e_Å": 0.65}, {"state": "the leaving gas", "is": "a molecule of H₂", "lengths_Å": {"H127–H125": 0.74}, "stiff_vibrations_per_cm": [4432], "bonded_neighbours_Å": {"H125": "H127 0.74", "H127": "H125 0.74"}, "bader_charges_e": {"H125": 0.0, "H127": 0.0}, "homo_lumo_gap_eV": {"r²SCAN+rVV10": 10.91, "HSE06-D3(BJ)": 11.49}}]}, "structures": {"about": "Positions in Å of the reacting groups and the atoms that hold them, with the vacuum along +z. The slab is periodic in its plane, so two bonded atoms may be printed a cell apart. The minima and saddles are r²SCAN+rVV10's.", "the path's start": "Ga6 3.64 3.18 16.52; N16 4.60 1.61 15.77; N17 1.83 3.18 15.77; N20 4.60 4.74 15.77; H125 3.67 3.17 18.07; H127 3.63 2.83 20.42", "the path's end": "Ga6 3.64 3.17 16.52; N16 4.60 1.60 15.76; N17 1.82 3.18 15.76; N20 4.61 4.75 15.76; H125 3.67 0.33 18.36; H127 3.69 -0.43 18.36"}, "run_times": ["relaxations with the learned potential PET-MAD and D3(BJ) (126 atoms): 36 s on 8 vCPUs (AMD EPYC).", "search for the step's paths with the learned potential PET-MAD and D3(BJ) (127 atoms): 956 s on 16 vCPUs (AMD EPYC).", "r²SCAN+rVV10 relaxation in our DFT code, with the learned potential PET-MAD choosing the steps, 2 runs (125 to 126 atoms): 61 to 495 s each on 16 vCPUs (AMD EPYC).", "r²SCAN+rVV10 single point in our DFT code, with a search for lower electronic states, 4 runs (125 to 127 atoms): 111 to 528 s each on 16 vCPUs (AMD EPYC).", "r²SCAN+rVV10 relaxation of a molecule in our DFT code, with the learned potential PET-MAD choosing the steps, 2 runs (1 to 2 atoms): 25 to 53 s each on 8 vCPUs (AMD EPYC).", "r²SCAN+rVV10 single point of a molecule in our DFT code, with a search for lower electronic states, 2 runs (1 to 2 atoms): 28 to 44 s each on 8 vCPUs (AMD EPYC).", "r²SCAN+rVV10 search for saddles and their ends in our DFT code, with the learned potential PET-MAD choosing the steps (127 atoms): 1,787 s on 16 vCPUs (AMD EPYC).", "rev-vdW-DF2 single point of a molecule in our DFT code, with a search for lower electronic states, 2 runs (1 to 2 atoms): 18 to 23 s each on 8 vCPUs (AMD EPYC).", "RPBE single point of a molecule in our DFT code, with a search for lower electronic states, 2 runs (1 to 2 atoms): 11 to 16 s each on 8 vCPUs (AMD EPYC).", "HSE06-D3(BJ) single point of a molecule in our DFT code, with a search for lower electronic states, 2 runs (1 to 2 atoms): 15 to 16 s each on 8 vCPUs (AMD EPYC).", "ωB97M-V single point of a molecule in our DFT code, with a search for lower electronic states, 2 runs (1 to 2 atoms): 34 to 44 s each on 8 vCPUs (AMD EPYC).", "rev-vdW-DF2 single point in our DFT code, with a search for lower electronic states (126 atoms): 79 s on 16 vCPUs (AMD EPYC).", "RPBE single point in our DFT code, with a search for lower electronic states (126 atoms): 74 s on 16 vCPUs (AMD EPYC).", "HSE06-D3(BJ) single point in our DFT code, with a search for lower electronic states (126 atoms): 25 s on one H200.", "ωB97M-V single point in our DFT code, with a search for lower electronic states (126 atoms): 67 s on one H200.", "rev-vdW-DF2 single points on 2 structures in our DFT code, with a search for lower electronic states (127 atoms): 336 s on 16 vCPUs (AMD EPYC).", "RPBE single points on 2 structures in our DFT code, with a search for lower electronic states (127 atoms): 322 s on 16 vCPUs (AMD EPYC).", "HSE06-D3(BJ) single points on 2 structures in our DFT code, with a search for lower electronic states (127 atoms): 58 s on one H200.", "ωB97M-V single points on 2 structures in our DFT code, with a search for lower electronic states (127 atoms): 135 s on one H200.", "r²SCAN+rVV10 force constants by finite differences in our DFT code, 3 runs (125 to 127 atoms): 372 to 1,933 s each on 16 vCPUs (AMD EPYC).", "r²SCAN+rVV10 force constants by finite differences in our DFT code, 2 runs (1 to 2 atoms): 36 to 40 s each on 8 vCPUs (AMD EPYC)."]}